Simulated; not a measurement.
{"formula": "Y5ZnTe4", "space_group": "I4/m", "property": "relaxed structure and formation energy", "method": {"name": "r²SCAN+rVV10", "program": "dft", "known_error": "On compounds with a large volume per atom in our tests, it missed measured formation enthalpies by 0.06 eV per atom and volumes by 1.7% on average. Its competing phases and elements may have used one too. Put on one zero, their energies agreed within 0.13 meV per atom in nine of ten, but about one magnetic run in fifty ended in another state."}, "notes": ["A learned potential took the relaxation's first steps, and DFT finished it. No distortion of lower symmetry was looked for, except any that an order of spins or orbitals brings, so the crystal may be unstable against one.", "The values with spin–orbit coupling rest on a further run, with no atom moved. All the others leave it out.", "The hull is built from a list of measured and predicted phases of these elements, in the same method. Most of those were relaxed by a learned potential and then loosely by DFT, which in a few left the potential's cell as it was.", "In our tests the cohesive energies of 22 transition metals missed by 0.4 eV per atom on average, and a compound carries its elements' errors in proportion.", "The states at the Fermi level are averaged over about 0.1 eV.", "A label such as Y1 counts that element's sites, in the structure's order.", "The formation energy is relative to hcp Y (ferromagnetic in r²SCAN+rVV10, unlike the real metal; the moments lower that metal by about 40 meV per Y atom), hcp Zn and trigonal Te.", "Our list of phases has no other structure of this formula, so none was compared."], "structure": {"cell": {"a": 9.652, "c": 6.094}, "sites": [["Y", "2a", 0, 0, 0], ["Y", "8h", 0.2234, 0.4043, 0], ["Zn", "2b", 0, 0, 0.5], ["Te", "8h", 0.0912, 0.6942, 0]], "relaxed_in": "r²SCAN+rVV10", "before_relaxation": {"source": "a calculated one from the Alexandria database", "space_group": "I4/m", "cell": {"a": 9.701, "c": 6.128}, "sites": [["Y", "2a", 0, 0, 0], ["Y", "8h", 0.221, 0.4033, 0], ["Zn", "2b", 0, 0, 0.5], ["Te", "8h", 0.0915, 0.6943, 0]]}}, "values": {"formation_energy_eV_per_atom": -1.354, "energy_above_hull_meV_per_atom": 17, "cohesive_energy_eV_per_atom": 4.7, "band_gap_eV": 0.0, "states_at_fermi_level_per_eV_per_atom": 0.32, "unenhanced_sommerfeld_coefficient_mJ_per_K2_per_mol_of_atoms": 0.76, "density_g_per_cm3": 5.97, "volume_Å3_per_atom": 28.39, "magnetic_order": "none", "formation_energy_with_spin_orbit_eV_per_atom": -1.347, "band_gap_with_spin_orbit_eV": 0.0, "states_at_fermi_level_with_spin_orbit_per_eV_per_atom": 0.33, "dimensions_of_bonding": 3, "is_polar": false, "nearest_neighbours_Å": {"Y–Zn": 2.83, "Y–Te": 3.06}, "neighbours": {"Y1": "2 Zn at 3.05 Å and 4 Te at 3.08 Å", "Y2": "1 Zn at 2.83 Å and 5 Te at 3.06 to 3.18 Å", "Zn": "6 Y (4 at 2.83 and 2 at 3.05 Å) [octahedron]", "Te": "6 Y at 3.06 to 3.18 Å"}, "shortest_distances_of_other_pairs_Å": {"Y–Y": 4.0}, "lowest_mixture_of_other_formulas": [{"formula": "Y6ZnTe5", "space_group": "C2/m", "share_of_atoms": 0.96, "formation_energy_eV_per_atom": -1.411, "structure_is_from": "Alexandria"}, {"formula": "YZn", "space_group": "Pm-3m", "share_of_atoms": 0.04, "formation_energy_eV_per_atom": -0.383, "structure_is_from": "the Materials Project"}], "energy_above_that_mixture_meV_per_atom": 17}, "notes_on_the_results": {"notes": ["Through its 4 Te, Y1 shares edges with 4 Y, and corners with 12 Y (Y–Te–Y 85 to 172°). Through its 5 Te, Y2 shares edges with 8 Y, and corners with 9 Y (Y–Te–Y 80 to 177°). That count leaves out Zn.", "The relaxed crystal is itself among the listed phases, one from Alexandria.", "No lower state came from starting with parallel spins."]}, "run_times": {"relaxation_and_ground_state": ["The learned potential PET-MAD, first guess at the structure, which DFT may not use (10 atoms): 15 s on 4 vCPUs (AMD EPYC).", "r²SCAN+rVV10 single point, 5 runs (10 atoms): from 12 s (108 k-points, light settings) to 17 s (32 k-points, spin-polarised) on 4 vCPUs, summing to 68 s.", "r²SCAN+rVV10 relaxation (10 atoms, 160 k-points, 4 steps): 23 s on 4 vCPUs (Intel Xeon 6975P-C).", "r²SCAN+rVV10 single point with band energies (10 atoms, 160 k-points, bands at 112 k-points): 23 s on 4 vCPUs (Intel Xeon 6975P-C).", "r²SCAN+rVV10 single point with density of states (10 atoms, 81 k-points, 648-point k-mesh for the density of states): 13 s on 4 vCPUs (AMD EPYC 9R45).", "r²SCAN+rVV10+SOC single point with density of states (10 atoms, 81 k-points, 648-point k-mesh for the density of states): 3 s on one H100 GPU.", "Together these used 9.5 vCPU-minutes and 3 s of an H100."]}}